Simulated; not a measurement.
{"formula": "Zr6IrAu", "space_group": "I4/mmm", "property": "Mössbauer parameters", "of": {"nucleus": "197Au"}, "method": {"name": "r²SCAN", "program": "dft", "known_error": "Those of linear gold(I) were 11 to 38% too small, and those of square-planar gold(III) up to 1.9 mm/s off, most of all where the measured one is near zero."}, "notes": ["Spin–orbit coupling is left out, which can move the gradients at and beside Ir and Au. In our tests it moved some heavy elements' by next to nothing, and Bi's in Bi₂Se₃ by over half.", "The line was fitted to shifts from −1.47 to +2.45 mm/s, so one outside that range may be further off."], "structure": {"cell": {"a": 4.736, "c": 14.866}, "sites": [["Zr", "4e", 0, 0, 0.2483], ["Zr", "8g", 0, 0.5, 0.1119], ["Ir", "2a", 0, 0, 0], ["Au", "2b", 0, 0, 0.5]], "relaxed_in": "r²SCAN", "starting_structure": "a calculated one from the Alexandria database"}, "values": {"sites": {"Au": {"isomer_shift_mm_per_s": null, "quadrupole_splitting_mm_per_s": -2.24, "Vzz_1e21_V_per_m2": -21.2, "asymmetry": 0, "Vzz_axis": "along c"}}}, "ground_state": {"method": "r²SCAN", "program": "dft", "energy_above_hull_meV_per_atom": 85, "magnetic_order": "none"}, "notes_on_the_results": {"notes": ["The parameters are for atoms at rest. Velocities are for the γ ray of 77.3 keV. The splitting has the sign of eQVzz, for the ground level's tabulated quadrupole moment Q of +547 mb (Stone, IAEA, INDC(NDS)-0833, 2021).", "At Au the isomer shift comes out as +5.82 mm/s.", "By Löwdin's projections in the DFT code, Au's d orbitals hold 9.52 electrons, and dxy + dx²−y² − (dxz + dyz)/2 − dz² is −0.01, with z along the axis of Vzz. These counts move charge from anions to cations, so they compare only between sites with like neighbours, and to about 0.03 electron. A positive imbalance makes Vzz more positive, but uneven p orbitals, which aren't counted, often outweigh it.", "The isomer shift is against a source in Pt, from the density at the nucleus by a straight line that is fitted to the measured shifts of 12 sites. It misses those by nearly a fifth of their range, so the shift isn't given as a value."]}, "run_times": {"this_property": ["r²SCAN single point with electric field gradients (8 atoms, 2,304 k-points): 51 s on 4 vCPUs (Intel Xeon).", "r²SCAN single point with electric field gradients on a coarser k-mesh as a check (8 atoms, 1,125 k-points): 46 s on 4 vCPUs (Intel Xeon).", "r²SCAN single point (8 atoms, 512 k-points): 17 s on 4 vCPUs (AMD EPYC).", "Together these used 7.6 vCPU-minutes."]}}